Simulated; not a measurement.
{"formula": "La2Ni4Ga3Al", "space_group": "P-4m2", "property": "optical response and colour of a metal", "method": {"name": "r²SCAN", "program": "dft", "known_error": "In our tests on 21 metals, its reflectance near 633 nm missed the measured one by 4 percentage points in the median, but by 19 to 28 in copper, TiN and AuAl₂, and in an earlier test by 38 in VN."}, "notes": ["The spectrum is that of independent particles, without local fields or spin–orbit coupling. The free electrons' damping isn't calculated, but taken as 0.1 eV. The transitions between bands are smeared by 0.1 eV, and their lifetimes, which would smooth peaks and dips, are left out.", "A reflectance is a flat surface's at normal incidence, and the colour is that of its mirror reflection in daylight. They and ε are means over polarisations. The film is free-standing and has that mean ε, and the sunlight is AM1.5G. The sphere is far smaller than the wavelength, and a value for a range is a mean over photon energy.", "r²SCAN misplaces the f levels of La, so the transitions from or to them are unreliable.", "The lowest plasmon is taken as the first energy at which ε₁ rises through zero with an ε₂ under 2, or under 5 if that zero is sharp. The strongest peak of energy loss can lie far higher. Over 8 eV ε₁ often grazes zero, so the plasmon can be many eV wide, and another zero could have counted. Its energy hasn't been tested against measurement."], "caution": "The crystal's structure or ground state is in some doubt; see the notes after the results.", "structure": {"cell": {"a": 4.228, "c": 9.721}, "sites": [["La", "2g", 0, 0.5, 0.2427], ["Ni", "1a", 0, 0, 0], ["Ni", "1b", 0.5, 0.5, 0], ["Ni", "2g", 0, 0.5, 0.6306], ["Ga", "1c", 0.5, 0.5, 0.5], ["Ga", "2g", 0, 0.5, 0.8826], ["Al", "1d", 0, 0, 0.5]], "relaxed_in": "r²SCAN", "starting_structure": "a calculated one from the Alexandria database"}, "values": {"unscreened_plasma_energy_of_free_electrons_eV": 4.07, "least_unscreened_plasma_energy_over_polarisations_eV": 2.81, "polarisation_of_plasmon_and_onset": "across c", "lowest_plasmon_eV": 13.5, "interband_onset_eV": null, "reflectance_percent": {"450 nm": 49, "550 nm": 56, "633 nm": 60, "650 nm": 61}, "permittivity_at_633_nm": {"ε1": -6.9, "ε2": 16}, "interband_ε2": {"0.5 eV": 99, "0.75 eV": 53, "1 eV": 34, "1.25 eV": 21, "1.5 eV": 19, "2 eV": 16, "3 eV": 9.7, "5 eV": 7.1}, "plasmonic_quality_−ε1/ε2_at_633_nm": 0.42, "colour_CIELAB": {"L*": 80, "a*": 1, "b*": 7, "C*": 7}, "sunlight_absorbed_by_an_opaque_piece_percent": 37, "daylight_through_a_10_nm_film_percent": 30, "width_of_hyperbolic_range_eV": 0.0, "absorption_of_a_small_sphere_in_water_um2_per_um3": {"400 to 700 nm": 21, "700 to 1350 nm": 5.7}, "mean_interband_ε2_from_800_to_2500_nm": 40}, "ground_state": {"method": "r²SCAN", "program": "dft", "energy_above_hull_meV_per_atom": 50, "magnetic_order": "none", "kind_of_order_is_decided_in_this_method": false}, "notes_on_the_results": {"notes": ["The free electrons' plasma energy is 4.07 eV (4.6 across c and 2.8 along c). The plasmon is given for light polarised across c, where the crystal conducts best. That polarisation's ε₁ first rises through zero at 3.58 eV, but with an ε₂ of 6.2 that is too damped to count as a plasmon. The lowest zero that is sharp, or has little loss, is the plasmon at 13.50 eV.", "Up to 8 eV, the mean ε₂ of the transitions between bands has a local peak of 6.7 at 6.6 eV. For light polarised across c, the ε₂ of the transitions between bands is already over 1 at 0.3 eV, the lowest energy that is looked at, so no onset is given. A clear window, in which it stays under 1 just above the plasmon, is looked for only where the plasmon lies under 5 eV.", "At 633 nm, depending on the polarisation, it reflects 61% across c and 59% along c, a contrast of 2 points.", "The absorption of a small sphere of it in water has no strong, clear peak between 0.5 and 5 eV, but rises to 73 μm² per μm³ by 5 eV. The sphere's plasmon needs ε₁ near −3.5 and a small ε₂.", "From 5.90 eV to 6.62 eV, ε₁ is negative for one polarisation and positive for another, and that is the widest of several such stretches. But to count as hyperbolic it has to be larger in size than ε₂ in both, and no such range is 0.05 eV wide. Within that stretch it comes nearest at 6.40 eV, where ε is 1.6 + 6.2i across c and −1.5 + 5.9i along c.", "The remaining notes are on the crystal's structure and ground state.", "The magnetic order is undecided, since the lowest states are too close to rank with confidence."]}, "run_times": {"this_property": ["r²SCAN single point with independent-particle optics (10 atoms, 384 k-points, 192-point k-mesh for the optics, 169 bands, k·p interpolation between the k-points): 2.3 min on 4 vCPUs (AMD EPYC)."]}}